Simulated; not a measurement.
{"formula": "Y3Mn2Sb3O14", "space_group": "R-3m", "property": "surface energy and band edges", "of": {"face": "(1 0 -1 4)", "terminations": ["2 O, with 2 O at 0.19 Å and YMn2Sb at 0.43 Å beneath it as cut", "3 O, with Y2Sb2 at 0.09 Å beneath it as cut"]}, "method": {"name": "r²SCAN+U (U = 1.7 eV on Mn) on a slab, with HSE06 for the band edges that are marked so", "program": "dft"}, "notes": ["The slab's two sides differ, so its energy and stress are their means, and any pair of numbers is in the order of the terminations.", "With a U, the d or f electrons at a face may have several states, and no other was sought.", "The slab is bare and stoichiometric. A learned potential (PET-OMat) chose its cut and starting positions, from which r²SCAN+U relaxed it, with its middle held.", "The values leave out spin–orbit coupling.", "The remaining notes are on the crystal's structure and ground state.", "In our tests on oxides of divalent Mn or Ni, the gap in r²SCAN with a U was mostly too narrow, by up to 1.8 eV.", "r²SCAN+U can choose the wrong magnetic order, or give one to a crystal that really has none."], "caution": "Some of these results are doubtful; see the notes after them.", "values": {"mean_surface_energy_J_per_m2": null, "ionisation_energy_eV": null, "electron_affinity_eV": null}, "structure": {"cell": {"a": 7.39, "c": 17.309}, "sites": [["Y", "9d", 0.5, 0, 0.5], ["Mn", "3a", 0, 0, 0], ["Mn", "3b", 0, 0, 0.5], ["Sb", "9e", 0.5, 0, 0], ["O", "6c", 0, 0, 0.1185], ["O", "18h", 0.1343, 0.8657, 0.6863], ["O", "18h", 0.1521, 0.8479, 0.4449]], "relaxed_in": "r²SCAN+U (U = 1.7 eV on Mn)", "starting_structure": "a calculated one from the Materials Project", "slab": {"atoms": 110, "thickness_A": 17.9, "surface_cell": {"a": 7.39, "b": 10.3, "gamma": 90.0}}}, "ground_state": {"method": "r²SCAN+U", "program": "dft", "energy_above_hull_meV_per_atom": 0, "magnetic_order": "ferrimagnetic", "kind_of_order_is_decided_in_this_method": false}, "notes_on_the_results": {"notes": ["The slab, or the cell that it's set against, may not have kept the crystal's state of spins and orbitals. So its figures are unreliable, and none is given as a value.", "The cut breaks 7.9 Y–O (2.29 to 2.58 Å), 6.6 Sb–O (1.94 to 1.99 Å) and 3.9 Mn–O (2.05 to 2.57 Å) bonds per nm², for the two new faces together.", "The remaining notes are on the crystal's structure and ground state.", "The magnetic order is undecided, since the lowest states are too close to rank with confidence."], "on_the_method": {"known_error": "None applies, since it gives no value."}}, "run_times": {"this_property": ["The learned potential PET-OMat, first guess at the structure, which DFT may not use (22 atoms): 12 s on 4 vCPUs (Intel Xeon).", "The learned potential PET-OMat, screening and relaxations of candidate slabs, 5 runs: from 69 s (at most 96 atoms, 1 face) to 7.7 min (at most 96 atoms, 8 faces) on 16 vCPUs, summing to 18 min.", "r²SCAN+U single point, 30 runs (spin-polarised): from 21 s (22 atoms, 42 k-points) to 30 min (132 atoms, 40 k-points, cell with vacuum) on 16 vCPUs, summing to 3.7 h.", "r²SCAN+U single point (132 atoms, 40 k-points, spin-polarised, cell with vacuum): 17 min on 32 vCPUs (Intel Xeon).", "r²SCAN+U single point, 2 runs (22 atoms, spin-polarised): 47 s (45 k-points) and 62 s (42 k-points) on 4 vCPUs (Intel Xeon).", "r²SCAN+U relaxation in a fixed cell, 10 runs (spin-polarised, cell with vacuum): from 97 s (66 atoms, 6 k-points, 8 steps) to 27 min (110 atoms, 24 k-points, 11 steps) on 16 vCPUs, summing to 83 min.", "r²SCAN+U single point with band energies, 4 runs (spin-polarised, cell with vacuum): from 9.2 min (110 atoms, 12 k-points, bands at 14 k-points) to 32 min (132 atoms, 40 k-points, bands at 14 k-points) on 16 vCPUs (Intel Xeon), summing to 69 min.", "r²SCAN+U single point with band energies (22 atoms, 3×3×3 k-mesh, bands at 1 k-point, spin-polarised): 18 s on 4 vCPUs (Intel Xeon).", "HSE06 single point, 4 runs (spin-polarised): from 55 s (22 atoms, 3×3×3 k-mesh) to 29 min (88 atoms, 6 k-points, cell with vacuum) on 16 vCPUs (Intel Xeon), summing to 55 min.", "Together these used 129 vCPU-hours.", "These runs were for 7 cuts of its faces together."]}}